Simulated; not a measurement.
{"formula": "Zr3Co7Ni2", "space_group": "R-3m", "property": "magnetocrystalline anisotropy and orbital moments", "method": {"name": "r²SCAN with spin–orbit coupling, in the projected form, by second variation, summed by tetrahedra, without the spins' canting", "program": "dft", "known_error": "On 20 ferromagnetic metals in our tests, given their measured structures and orders, it had the measured easy direction for 16 and the anisotropy constant within a factor of two for 10, but another order can reverse its sign. r²SCAN has no unique form for spins that can tilt. On 60 random magnets with small cells, in the DFT code but with smearing, older PAW data and coarser k-meshes, the spin–orbit part in its multicollinear form, which we trust less, differed from the projected form's by a median of 21%, and had the other sign for 6."}, "notes": ["The anisotropy field is 2K/M, the magnetic hardness is √(K/μ₀M²), and the bound on the energy product is for a coercivity as large as that field.", "The anisotropy is for 0 K, and includes the dipolar energy. We haven't tested the orbital moments against measurements.", "An element's sites are numbered as they come in the structure.", "The remaining notes are on the crystal's structure and ground state.", "r²SCAN puts the magnetic metals Cr, Fe and Co too low in energy beside many of their compounds, so one that has been made can seem unstable, most of all where that element is among its competing phases.", "r²SCAN can give a metal moments that are too large, or that the real one lacks, and can choose the wrong order."], "values": {"anisotropy_constant_MJ_per_m3": 0.39, "anisotropy_energy_meV_per_magnetic_atom": 0.055, "easy_axis": "c", "direction_is_clear_of_the_k_point_error": true, "anisotropy_field_T": 1.5, "magnetic_hardness_parameter": 1.1, "bound_on_the_energy_product_kJ_per_m3": 80, "spin_magnetisation_T": 0.64, "orbital_moments_μB": {"spins along c": {"Zr1": -0.004, "Zr2": -0.014, "Co1": 0.081, "Co2": 0.07, "Ni": 0.008}, "spins along a": {"Zr1": -0.007, "Zr2": -0.023, "Co1": 0.081, "Co2": 0.067, "Ni": 0.003}}}, "structure": {"cell": {"a": 4.735, "c": 24.714}, "sites": [["Zr", "3a", 0, 0, 0], ["Zr", "6c", 0, 0, 0.1369], ["Co", "3b", 0, 0, 0.5], ["Co", "18h", 0.1667, 0.8333, 0.2518], ["Ni", "6c", 0, 0, 0.3332]], "relaxed_in": "r²SCAN", "starting_structure": "a calculated one from the Alexandria database"}, "ground_state": {"method": "r²SCAN", "program": "dft", "energy_above_hull_meV_per_atom": 37, "magnetic_order": "ferromagnetic"}, "notes_on_the_results": {"notes": ["Spin–orbit coupling is added to the collinear state by second variation. In r²SCAN the spin moments within atomic spheres are Zr1 −0.21, Zr2 −0.37, Co1 1.45, Co2 1.58, Ni 0.17 μB. The magnetic atoms are taken to be those of Co1 and Co2.", "The easy axis is c. Spins at right angles to it, along a, cost 0.055 meV per magnetic atom more, so K = 0.386 MJ/m³, to within about 0.023 from the k-points and how they are summed.", "In meV per magnetic atom, the energy along a less that along c is made of +0.061 from spin–orbit coupling in second variation with smearing, +0.003 from removing the smearing and −0.009 from the dipolar fields between the atoms (without a sample's shape). Half the change in each element's spin–orbit energy is Zr −0.008, Co +0.051, Ni +0.015. That splits what two elements cause together equally between them, and would add up to the first part if second order were exact.", "Orbital moments are means over a site's atoms, projected on orthogonalised (Löwdin) atomic orbitals, in second variation, and positive where parallel to the atom's spin.", "The dipolar part is summed over the spin density of the run without spin–orbit coupling. It leaves out each atom's field on itself, taking an atom to be all the points that lie nearest to it. With touching spheres as the atoms, it would be −0.008 meV per magnetic atom, in place of −0.009.", "In its projected form, r²SCAN sees the spin density only along the direction that is being tested, so a tilt of the spins away from that direction has no exchange field. Symmetry lets the spins cant when they lie along some of these directions. The projected form leaves out the energy of that canting, which can exceed the whole anisotropy, and reverse its sign.", "The finest k-mesh has 2,048 points. The directions' energies are summed on it by tetrahedra, which have no smearing but converge more slowly with the k-mesh. The density, the spin and orbital moments and the elements' shares have a Gaussian smearing of 0.1 eV. The PAW data and the cutoff, of 561 eV, are the defaults of the DFT code."]}, "run_times": {"this_property": ["r²SCAN single point (12 atoms, 256 k-points, spin-polarised): 35 s on 4 vCPUs (Intel Xeon).", "NumPy and SciPy, dipolar sum over the spin density: 8 s on 4 vCPUs (Intel Xeon).", "r²SCAN single point with force-theorem magnetic anisotropy, continued from the converged state (12 atoms, 256 k-points, 2,048-point k-mesh for the non-self-consistent bands, spin-polarised): 6.1 min on 4 vCPUs (Intel Xeon).", "Together these used 27 vCPU-minutes."]}}